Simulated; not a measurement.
{"formula": "Cr4Ni", "space_group": "Fmmm", "property": "Bader charges", "method": {"name": "r²SCAN, with Bader's analysis of the density", "program": "our DFT code", "known_error": "In our tests on over 100 crystals, our DFT code's and VASP's mean charges of an element differed by 0.01 e in the median, and by about 0.3 e at most, in perchlorates, where our DFT code's match a calculation with all the electrons."}, "notes": ["Sites are numbered by element in the order of the structure's list, and are given only where an element's atoms differ by 0.05 e or more.", "A Bader charge is not an oxidation state: in a salt it's usually smaller, and in an alloy it also counts how the atoms share the space.", "Our own script averages the atoms' charges, and gives any maximum of the density on a bond between two like atoms of a non-metal or metalloid to those atoms.", "Electrons between the atoms, as in an electride, count as an atom's unless the density has a maximum there.", "The remaining notes are on the crystal's structure and ground state.", "r²SCAN puts the magnetic metals Cr, Fe and Co too low in energy beside many of their compounds, so one that has been made can seem unstable, most of all where that element is among its competing phases.", "r²SCAN can give a metal moments that are too large, or that the real one lacks, and can choose the wrong order.", "r²SCAN's large moments on Cr made several metals' volumes over 5% too large in our tests."], "structure": {"cell": {"a": 3.01, "b": 4.059, "c": 20.383}, "sites": [["Cr", "8i", 0, 0, 0.1984], ["Cr", "8i", 0, 0, 0.4042], ["Ni", "4a", 0, 0, 0]], "relaxed_in": "r²SCAN", "starting_structure": "a calculated one from the Alexandria database"}, "values": {"mean_charges_e": {"Cr": 0.13, "Ni": -0.53}, "charges_of_unlike_sites_e": {"Cr1": 0.02, "Cr2": 0.24}, "mean_basin_volumes_Å3": {"Cr": 12.4, "Ni": 12.8}}, "ground_state": {"method": "r²SCAN", "program": "our DFT code", "energy_above_hull_meV_per_atom": 57, "magnetic_order": "antiferromagnetic"}, "run_times": {"this_property": ["Our DFT code, r²SCAN single point with Bader charges (10 atoms, 720 k-points, spin-polarised): 23 s on 16 vCPUs (AMD EPYC)."]}}